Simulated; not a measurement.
{"formula": "Sr4PbO5", "space_group": "I4", "property": "phonon spectrum", "method": {"name": "harmonic phonons by finite displacements in r²SCAN", "program": "The DFT code for the forces and phonopy 4.13 for the interpolation, with our own scripts for the force constants and sums", "known_error": "In our tests of r²SCAN on insulators without moments, the highest optical frequency at Γ, without any longitudinal shift, was typically 1.3% from the measured one (91 crystals) and the entropy at 298 K 1.2% (62), with nine in ten within about 6 and 4%, but one soft polar mode was 30% too low."}, "notes": ["The force constants are from frozen waves at 4 distinct wavevectors, on a superlattice that is at least 10 Å across.", "The LO–TO splitting is from Born charges and ε∞ found by perturbation theory with r²SCAN.", "The optical frequencies at Γ are without the shift of the longitudinal modes.", "The sums over the modes are given whether or not the crystal survives to each temperature, and leave out anharmonicity and thermal expansion.", "An instability between the calculated wavevectors could be missed, as could a weak one to a uniform strain.", "The Debye temperature is that of a Debye spectrum with the same mean frequency, and can lie far from the usual one, which rests on the sound waves.", "The dispersion's lines are in the reciprocal axes of the conventional cell, and run from Γ up to the wave that doubles the primitive cell. A point with * is interpolated, which is least sure for the lowest branches, and can make a real mode imaginary. At ζ = 0 the longitudinal modes have their shift for that direction.", "Wavevectors q are in the reciprocal axes of the conventional cell. After ≡ comes the shortest equivalent one.", "The vibrations are calculated without spin–orbit coupling, which can shift them with such heavy atoms.", "The remaining notes are on the crystal's structure and ground state.", "The gap in r²SCAN is typically 20 to 30% too narrow, by our tests.", "With spin–orbit coupling a gap in r²SCAN is usually too narrow, so it needn't be nearer the real one than the gap without."], "structure": {"cell": {"a": 8.149, "c": 5.219}, "sites": [["Sr", "8c", 0.1027, 0.3001, 0], ["Pb", "2a", 0, 0, 0.4961], ["O", "2a", 0, 0, 0.0732], ["O", "8c", 0.1037, 0.3085, 0.495]], "relaxed_in": "r²SCAN", "starting_structure": "a calculated one from the Alexandria database"}, "values": {"has_imaginary_modes": false, "highest_frequency_cm-1": 488, "optical_frequencies_at_gamma_cm-1": [65, 65, 102, 124, 133, 143, 144, 144, 165, 165, 183, 192, 202, 202, 205, 231, 231, 264, 272, 272, 283, 287, 301, 333, 333, 352, 362], "highest_longitudinal_frequency_at_gamma_cm-1": 485, "frequencies_at_zone_boundary_cm-1": {"q = (1/2, 0, 1/2)": [36, 43, 84, 97, 98, 103, 109, 114, 128, 147, 153, 162, 176, 194, 203, 210, 220, 249, 253, 260, 265, 269, 277, 285, 312, 358, 378, 398, 416, 478], "q = (1/2, 1/2, 0)": [38, 62, 67, 79, 82, 109, 109, 127, 137, 140, 147, 151, 162, 176, 187, 190, 215, 225, 229, 254, 256, 257, 263, 277, 295, 299, 337, 355, 415, 435], "q = (0, 0, 1) ≡ (1, 0, 0)": [53, 53, 75, 99, 103, 103, 110, 113, 116, 116, 147, 147, 171, 176, 177, 205, 205, 229, 229, 229, 255, 255, 260, 272, 289, 314, 365, 365, 393, 400]}, "dispersion_cm-1": {"(ζ, 0, 0)": {"ζ = 0": [0, 0, 0, 65, 81, 102, 124, 133, 143, 144, 144, 165, 165, 183, 192, 202, 205, 228, 231, 264, 269, 272, 283, 287, 301, 332, 333, 352, 362, 456], "ζ = 1/2*": [42, 52, 57, 76, 91, 106, 109, 121, 129, 135, 142, 165, 169, 171, 188, 204, 211, 222, 230, 236, 256, 260, 278, 284, 294, 309, 329, 348, 405, 444], "ζ = 1": [53, 53, 75, 99, 103, 103, 110, 113, 116, 116, 147, 147, 171, 176, 177, 205, 205, 229, 229, 229, 255, 255, 260, 272, 289, 314, 365, 365, 393, 400]}, "(ζ, ζ, 0)": {"ζ = 0": [0, 0, 0, 65, 81, 102, 124, 133, 143, 144, 144, 165, 165, 183, 192, 202, 205, 228, 231, 264, 269, 272, 283, 287, 301, 332, 333, 352, 362, 456], "ζ = 1/4*": [36, 39, 60, 68, 88, 95, 121, 123, 129, 147, 151, 157, 167, 179, 188, 202, 210, 228, 230, 248, 262, 267, 275, 285, 296, 304, 333, 361, 391, 449], "ζ = 1/2": [38, 62, 67, 79, 82, 109, 109, 127, 137, 140, 147, 151, 162, 176, 187, 190, 215, 225, 229, 254, 256, 257, 263, 277, 295, 299, 337, 355, 415, 435]}, "(0, 0, ζ)": {"ζ = 0": [0, 0, 0, 65, 65, 106, 124, 134, 143, 144, 144, 165, 165, 183, 192, 202, 202, 231, 231, 250, 264, 272, 272, 283, 291, 333, 333, 352, 352, 485], "ζ = 1/2*": [38, 45, 78, 80, 87, 105, 114, 116, 127, 133, 145, 183, 186, 187, 208, 214, 230, 250, 257, 262, 263, 265, 268, 290, 306, 372, 386, 387, 406, 478], "ζ = 1": [53, 53, 75, 99, 103, 103, 110, 113, 116, 116, 147, 147, 171, 176, 177, 205, 205, 229, 229, 229, 255, 255, 260, 272, 289, 314, 365, 365, 393, 400]}}, "density_of_states": {"bin_width_cm-1": 25, "percent_of_modes": [0, 6, 4, 7, 11, 8, 7, 7, 8, 7, 12, 7, 3, 3, 3, 3, 3, 1, 1, 1]}, "mean_frequency_cm-1": 209, "mean_frequency_by_element_cm-1": {"Sr": 141, "Pb": 77, "O": 290}, "debye_temperature_of_the_mean_frequency_K": 401, "widest_gap_cm-1": 0, "zero_point_energy_meV_per_atom": 38.9, "vibrational_free_energy_meV_per_atom": {"50 K": 38, "100 K": 35, "200 K": 19, "298 K": -8, "600 K": -130, "1000 K": -351}, "vibrational_entropy_J_per_K_mol_atoms": {"50 K": 3.2, "100 K": 9.6, "200 K": 21.4, "298 K": 30.0, "600 K": 46.5, "1000 K": 59.0}, "isochoric_heat_capacity_J_per_K_mol_atoms": {"50 K": 5.8, "100 K": 13.2, "200 K": 20.2, "298 K": 22.6, "600 K": 24.3, "1000 K": 24.7}, "isochoric_specific_heat_at_298_K_J_per_g_K": 0.354, "mean_on_site_force_constant_N_per_m": {"Sr": 117, "Pb": 120, "O": 85}, "rms_displacement_along_one_axis_at_298_K_Å": {"Sr": 0.085, "Pb": 0.111, "O": 0.099}, "rms_displacement_along_one_axis_at_0_K_Å": {"Sr": 0.04, "Pb": 0.038, "O": 0.064}, "rms_displacement_by_axis_at_298_K_Å": {"Sr": {"c": 0.088, "perpendicular to c": 0.084}, "Pb": {"c": 0.077, "perpendicular to c": 0.125}, "O": {"c": 0.095, "perpendicular to c": 0.101}}}, "ground_state": {"method": "r²SCAN", "program": "dft", "energy_above_hull_meV_per_atom": 13, "magnetic_order": "none"}, "notes_on_the_results": {"notes": ["The zone's boundary is listed only where a wave doubles the cell. The softest mode there has 81% of its kinetic energy on Pb and 15% on Sr, and moves the atoms mostly perpendicular to c. Pb moves furthest.", "The spectrum has no gap wider than 6 cm⁻¹."]}, "run_times": {"this_property": ["r²SCAN single point, 17 runs (10 atoms, 128 k-points): 25 to 47 s each on 4 vCPUs (Intel Xeon), summing to 9.5 min.", "r²SCAN single point, 55 runs (20 atoms, 64 k-points): 10 to 39 s each on 16 vCPUs, summing to 17 min.", "r²SCAN DFPT permittivity and Born charges with their ground state (10 atoms, 48 k-points, 324-point k-mesh for the density and further k-points of its own for the field's response): 2.1 min on 4 vCPUs (Intel Xeon).", "phonopy, phonon spectrum and thermal properties from given force constants (10 atoms): 3 s on 4 vCPUs (AMD EPYC).", "phonopy, phonon density of states from given force constants (10 atoms): 2 s on 4 vCPUs (AMD EPYC).", "phonopy, phonon dispersion from given force constants (10 atoms): 1 s on 4 vCPUs (AMD EPYC).", "Together these used 5.3 vCPU-hours."]}}